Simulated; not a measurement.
{"formula": "MgS", "space_group": "R3m", "property": "Seebeck coefficient against doping and temperature", "of": {"carriers": "holes"}, "method": {"name": "Boltzmann equation at a constant relaxation time, on r²SCAN's bands with spin–orbit coupling", "program": "The DFT code and BoltzTraP2 26.3.1", "known_error": "In our only tests with gaps over 1 eV in r²SCAN, on three oxides and TiCoSb, whose gaps reach 2.2 eV, it fell short of all 14 measured coefficients, typically by a third. Our checks add no k-points between the lines that a note describes, so a value can occasionally be off by several times what they show, above all where many bands cross near an edge, as in a supercell."}, "notes": ["Each mass is that of one parabolic band with as many holes and the same conductivity or Seebeck coefficient.", "The values without an axis are for grains of all orientations side by side.", "While one sign of carrier conducts, the coefficient depends on how the relaxation time changes with energy, and not on its length. The second set of values has scattering in proportion to the density of states, which in doped crystals missed measurements by more, nearly always falling short, and sometimes had the wrong sign.", "Doping only moves the Fermi level in the static crystal's bands, which is crude at 10²¹ per cm³. Phonon drag and polarons are left out, and whether the crystal can be so doped or so heated isn't calculated.", "The remaining notes are on the crystal's structure and ground state.", "The gap in r²SCAN is typically 20 to 30% too narrow, by our tests."], "caution": "Some of these results are doubtful; see the notes after them.", "structure": {"cell": {"a": 4.011, "c": 58.633}, "sites": [["Mg", "3a", 0, 0, 0], ["Mg", "3a", 0, 0, 0.111], ["Mg", "3a", 0, 0, 0.222], ["Mg", "3a", 0, 0, 0.389], ["Mg", "3a", 0, 0, 0.611], ["Mg", "3a", 0, 0, 0.8334], ["S", "3a", 0, 0, 0.0419], ["S", "3a", 0, 0, 0.1529], ["S", "3a", 0, 0, 0.2639], ["S", "3a", 0, 0, 0.4308], ["S", "3a", 0, 0, 0.6529], ["S", "3a", 0, 0, 0.8751]], "relaxed_in": "r²SCAN", "starting_structure": "a calculated one from the Alexandria database"}, "values": {"net_doping_per_cm3": [1e+18, 1e+19, 1e+20, 1e+21], "seebeck_coefficient_microvolt_per_K": {"300 K": [643, 446, 260, 123], "600 K": [776, 577, 382, 204], "900 K": [842, 644, 447, 257]}, "seebeck_coefficient_with_scattering_by_density_of_states_microvolt_per_K": {"300 K": [546, 350, 168, 66], "600 K": [681, 483, 290, 133], "900 K": [758, 560, 364, 185]}, "seebeck_coefficient_by_axis_microvolt_per_K": {"a": {"300 K": [679, 482, 291, 137], "600 K": [797, 599, 402, 216], "900 K": [856, 657, 459, 266]}, "c": {"300 K": [601, 404, 218, null], "600 K": [728, 530, 335, null], "900 K": [null, null, null, null]}}, "conductivity_over_relaxation_time_1e18_per_ohm_m_s": {"300 K": [0.01, 0.1, 0.97, 8.1], "600 K": [0.0085, 0.085, 0.84, 8.0], "900 K": [0.008, 0.08, 0.8, 7.8]}, "conductivity_over_relaxation_time_by_axis_1e18_per_ohm_m_s": {"a": {"300 K": [0.0084, 0.084, 0.84, 8.6], "600 K": [0.0088, 0.088, 0.88, 9.0], "900 K": [0.0089, 0.089, 0.89, 9.0]}, "c": {"300 K": [0.014, 0.14, 1.2, 7.2], "600 K": [0.008, 0.08, 0.77, null], "900 K": [null, null, null, null]}}, "fermi_level_below_the_valence_band_top_eV": {"300 K": [-0.12, -0.06, 0.0, 0.09], "600 K": [-0.32, -0.2, -0.08, 0.06], "900 K": [-0.54, -0.36, -0.18, 0.01]}, "conductivity_mass_in_electron_masses": {"300 K": [2.7, 2.8, 2.9, 3.5], "600 K": [3.3, 3.3, 3.3, 3.5], "900 K": [3.5, 3.5, 3.5, 3.6]}, "seebeck_mass_in_electron_masses": {"300 K": [3.2, 3.2, 3.4, 4.6], "600 K": [4.4, 4.5, 4.5, 5.0], "900 K": [5.0, 5.0, 5.0, 5.2]}, "highest_power_factor_over_relaxation_time_1e10_W_per_m_K2_s": {"300 K": 12, "600 K": 33, "900 K": 51}, "doping_at_that_power_factor_per_cm3": {"300 K": 1e+21, "600 K": 1e+21, "900 K": 1e+21}, "seebeck_coefficient_at_that_power_factor_microvolt_per_K": {"300 K": 123, "600 K": 204, "900 K": 257}, "gap_of_these_bands_eV": 4.12}, "ground_state": {"method": "r²SCAN", "program": "dft", "energy_above_hull_meV_per_atom": 29, "magnetic_order": "none"}, "notes_on_the_results": {"notes": ["The bands have a gap of 4.12 eV, against a gap of 4.14 eV without spin–orbit coupling.", "The sums count the calculated bands' states within 1.2 eV of the band edges, with BoltzTraP2's limit on the Fermi function's argument (fd._FD_XMAX) set to 60. For the second set, our script finds the mean squared velocity at each energy in bins of 0.005 meV, on up to eight randomly shifted k-meshes.", "BoltzTraP2 interpolated the bands from 572 k-points that symmetry leaves distinct, and misses further points near the edges by about 1 meV. The crystal's lattice planes lie up to 19.5 Å apart, so each k-point near a band edge was put on a line of 16 across the zone, at right angles to those planes. As a check, the sums were repeated with lines of half as many, and with a Fourier series that is smoother from one line to the next, each time with other random shifts. That changes the given tables of Seebeck coefficients and conductivities by 5% or less, with a coefficient's size taken as at least 86 μV/K and at most 500. Any that it changes by over 5%, or doesn't give, is null, as is an axis's coefficient wherever its conductivity is. So is any mass or power factor that rests on one, or itself changes by over 10%, or whose best doping isn't settled.", "The highest power factor is sought among the dopings of 10¹⁷ to 10²¹ per cm³ that give the coefficient the carriers' own sign, and leave the Fermi level within 0.5 eV of the gap. At 300, 600 and 900 K it is still rising at one of those limits.", "The remaining notes are on the crystal's structure and ground state.", "The crystal lies 29 meV per atom above another structure of this formula, a measured one (COD 9008672) in space group Fm-3m."]}, "run_times": {"this_property": ["r²SCAN+SOC single point with band energies, 3 runs (12 atoms, 49 k-points): from 9 s (bands at 15 k-points) to 21 s (bands at 24 k-points) on 16 vCPUs, summing to 50 s.", "r²SCAN+SOC single point with band energies, 3 runs (12 atoms, 49 k-points): from 42 s (bands at 172 k-points) to 60 s (bands at 171 k-points) on 16 vCPUs, summing to 2.5 min.", "BoltzTraP2, band interpolation and Boltzmann transport, 3 runs (12 atoms, 36 bands): from 29 s (292 irreducible k-points) to 2.1 min (572 irreducible k-points) on 4 vCPUs (AMD EPYC), summing to 3.8 min.", "Together these used 68 vCPU-minutes."]}}